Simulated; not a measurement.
{"formula": "LaPdGa6", "space_group": "P4/mmm", "property": "core-level shift in X-ray photoemission", "of": {"line": "La 3d", "reference": "fcc lanthanum, in space group 225"}, "method": {"name": "r²SCAN without spin–orbit coupling, with a core electron lifted to the Fermi level on one atom in a supercell of 32 atoms, and the valence electrons relaxed (ΔSCF). Our own script subtracts the reference crystal's result", "program": "VASP 6.6.1", "known_error": "We have set no line of La against a measurement, and it may miss by more than other elements' did. In our tests on 43 lines of metals it missed the measured shifts by 0.3 eV on average, and Pd's and Pt's in intermetallics were about 0.6 too high."}, "notes": ["A real line of La is often split, since a hole can change the filling of the f shell or couple to it, and this gives only one energy for it. The shell needn't screen the hole here as it does in the reference, which can itself shift the line by 1 eV or more. In our tests, a second code's shift was 0.7 eV lower than VASP's for La in LaN, and 1.2 for Ce in CeO₂.", "A positive shift is a higher binding energy than the reference's. The initial-state part is from the level's depth in the ground state, and the screening part is positive where the hole is screened less well than in the reference. Satellites, vibrations and surfaces are left out.", "The level's depth is from the crystal's own cell, and the screening part from two runs of the supercell with the same settings, with the hole and without. There the hole's atom is a species of its own, and the others may have softer PAW files.", "The reference was calculated at its structure as relaxed in r²SCAN."], "structure": {"cell": {"a": 4.386, "c": 7.888}, "sites": [["La", "1a", 0, 0, 0], ["Pd", "1b", 0, 0, 0.5], ["Ga", "2h", 0.5, 0.5, 0.1536], ["Ga", "4i", 0, 0.5, 0.3298]], "relaxed_in": "r²SCAN", "starting_structure": "a calculated one from the Materials Project"}, "values": {"binding_energy_shift_eV": 0.02, "initial_state_part_eV": 0.12, "screening_part_eV": -0.11, "counted_from": "the Fermi level", "reference_counted_from": "the Fermi level"}, "ground_state": {"method": "r²SCAN", "program": "our DFT code", "energy_above_hull_meV_per_atom": 0, "magnetic_order": "none"}, "notes_on_the_results": {"notes": ["Only the shift is given, since we have no measured line of the reference to set a scale."]}, "run_times": {"this_property": ["VASP, r²SCAN ground state with its core levels, 2 runs: 25 s (1 atom, 18×18×18 k-mesh) and 4.4 min (8 atoms, 576 k-points) on 16 vCPUs (AMD EPYC).", "VASP, r²SCAN ΔSCF core-level binding energy from a ground state and a core-hole run, 2 runs: 32 min (27 atoms, 3×3×3 k-mesh) and 61 min (32 atoms, 36 k-points) on 16 vCPUs (AMD EPYC).", "Together these used 26 vCPU-hours.", "Its runs, timed or not, include those on its reference."]}}